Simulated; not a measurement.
{"formula": "Pd12Bi3Te", "space_group": "P4/mmm", "property": "electric field gradients and quadrupole couplings", "method": {"name": "r²SCAN", "program": "dft", "known_error": "In our tests on 74 crystals, 83 quadrupole couplings of various elements lay typically 10% from the measured ones, and within 25% four times in five, though small ones can be far off."}, "notes": ["Spin–orbit coupling is left out, which can move the gradients at and beside Bi and Te. In our tests it moved some heavy elements' by next to nothing, and Bi's in Bi₂Se₃ by over half."], "caution": "Some of these results are doubtful; see the notes after them.", "values": {"sites": null}, "structure": {"cell": {"a": 4.07, "c": 16.601}, "sites": [["Pd", "1a", 0, 0, 0], ["Pd", "1b", 0, 0, 0.5], ["Pd", "2g", 0, 0, 0.2452], ["Pd", "4i", 0, 0.5, 0.1241], ["Pd", "4i", 0, 0.5, 0.3734], ["Bi", "1c", 0.5, 0.5, 0], ["Bi", "2h", 0.5, 0.5, 0.2541], ["Te", "1d", 0.5, 0.5, 0.5]], "relaxed_in": "r²SCAN", "starting_structure": "a calculated one from the Alexandria database"}, "ground_state": {"method": "r²SCAN", "program": "dft", "energy_above_hull_meV_per_atom": 54, "magnetic_order": "none"}, "notes_on_the_results": {"notes": ["The gradients are for atoms at rest. Vzz is the tensor's principal value of largest size, in 10²¹ V/m², and η its asymmetry. C_Q is the size of eQVzz/h, for ²⁰⁹Bi, which has spin 9/2 and Q = −422 mb (arXiv:2503.19488). A site's number counts its element's sites in the structure's order. None is given as a value, since a gradient at Bi didn't settle.", "The gradient at Bi1 didn't settle, since its Vzz of about −1.31 changes by 1.16 on a coarser mesh of k-points.", "At Bi2, Vzz = −2.16 along c and η = 0, so ²⁰⁹Bi has C_Q = 22.1 MHz and its highest NQR line at 3.68 MHz. A coarser mesh of k-points changes it by 19%.", "By Löwdin's projections, Bi2's p orbital along the axis of Vzz holds 1.01 electrons, and the two across it 1.00 each on average. These counts move charge from anions to cations, so they compare only between sites with like neighbours, and to about 0.03 electron. In our tests an imbalance of under 0.2 electron followed the gradient poorly.", "Vzz at other sites: Pd1 −8.54, Pd2 −8.32, Pd3 −8.71, Pd4 −7.64, Pd5 −7.56, Te −5.09.", "At another element's site that isn't called unsure, a coarser mesh of k-points may change the gradient by up to a quarter, or by 0.04 × 10²¹ V/m² where it is small."]}, "run_times": {"this_property": ["r²SCAN single point with electric field gradients (16 atoms, 676 k-points, 800 eV cutoff): 57 s on 16 vCPUs (Intel Xeon).", "r²SCAN single point with electric field gradients (16 atoms, 324 k-points, 800 eV cutoff): 2.6 min on 4 vCPUs (Intel Xeon).", "r²SCAN single point (16 atoms, 768 k-points): 50 s on 16 vCPUs (Intel Xeon).", "Together these used 39 vCPU-minutes."]}}